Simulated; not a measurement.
{"formula": "Co2Be", "space_group": "I4/mmm", "property": "magnetic ground state among collinear orders", "method": {"name": "r²SCAN", "program": "dft", "known_error": "On metals of V to Ni other than oxides and halides in our tests, it told rightly whether a magnet has a net moment or is an antiferromagnet in 82 of 96, made strong magnets' net moments 14% too large on average, and gave moments to 13 of 22 that have no magnetic order. Its competing phases and elements may have used any of our builds. Put on one zero, their energies agreed within 0.13 meV per atom in nine of ten, but about one magnetic run in fifty ended in another state."}, "notes": ["The moments are spins alone, and a site's is that within a sphere whose radius is about 0.4 of its atom's shortest bond.", "Moments that are too large can reverse the polarisation's sign, as they do in iron.", "r²SCAN puts the magnetic metals Cr, Fe and Co too low in energy beside many of their compounds, so one that has been made can seem unstable, most of all where that element is among its competing phases.", "In our tests r²SCAN made most magnetic metals' net moments too large, a few by over half. A weak moment can be several times too large, and even a large one may not be real."], "caution": "Some of these results are doubtful; see the notes after them.", "values": {"magnetic_order": "ferromagnetic", "kind_of_order_is_decided_in_this_method": true, "net_moment_μB_per_formula_unit": 2.76, "magnetisation_T": 1.14, "site_moments_μB": {"Co": 1.54, "Be": -0.09}, "spin_polarisation_at_fermi_level_percent": -35, "list_of_orders": [{"order": "parallel spins", "energy_meV_per_magnetic_atom": 0}, {"order": "spins opposed in none of the Co–Co pairs at 2.38 Å and all at 2.74 Å", "energy_meV_per_magnetic_atom": 32}, {"order": "spins opposed in 1/4 of the Co–Co pairs at 2.38 Å and none at 2.74 Å", "energy_meV_per_magnetic_atom": 134}, {"order": "spins opposed in 1/4 of the Co–Co pairs at 2.38 Å and half at 2.74 Å", "energy_meV_per_magnetic_atom": 134}, {"order": "spins opposed in all of the Co–Co pairs at 2.38 Å and none at 2.74 Å (1.2 μB on Co)", "energy_meV_per_magnetic_atom": 274}]}, "structure": {"cell": {"a": 2.565, "c": 8.561}, "sites": [["Co", "4e", 0, 0, 0.3398], ["Be", "2a", 0, 0, 0]], "relaxed_in": "r²SCAN", "starting_structure": "a calculated one from the Alexandria database"}, "ground_state": {"method": "r²SCAN", "program": "dft", "energy_above_hull_meV_per_atom": 12}, "notes_on_the_results": {"notes": ["By their coarse meshes of k-points, the list's energies can be several meV off.", "The polarisation is averaged over about 0.1 eV, and is negative since it favours the minority spin.", "This is the lowest state found from 11 collinear starts. The list's distances and energies, per Co, are from rougher runs with fewer k-points, on the structure relaxed from parallel spins. With the two compared states relaxed and with the full k-points, the best other state lies 27 meV per Co higher. The list leaves out further states, from +200 up."]}}